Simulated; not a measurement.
{"formula": "Cu2PdSi", "space_group": "I-4m2", "property": "orbital make-up of the electronic states", "method": {"name": "r²SCAN, with Löwdin's projections of the states", "program": "our DFT code", "known_error": "In our tests on 61 crystals, our DFT code and VASP agreed within 0.05 eV on a centre and 1 point on a share nine times in ten, but another choice of orbitals often changes a share by 10 to 60% of itself, and typically moves a centre by 0.1 eV, or by 0.3 for an early metal's d and 0.7 for a metal's p."}, "notes": ["Our DFT code projects the states on free atoms' orbitals, made orthogonal by Löwdin's method, and our own script averages over energy, so counts and shares are approximate.", "A shell's centre is the mean energy of the middle 80% of its filled states, over all its element's atoms, and its marks are the means around their 10% and 90% points. Its count includes its share of the bonds, so a formally empty shell has one too.", "Energies are from the Fermi level, and states are counted down to −12 eV, or −17 for Si 3p. A shell may have gaps between its marks, so its centre is a mean and needn't be a level. Weight in a distant band can pull a mark far out, and the centre too.", "Densities of states are of both spins, and are converged to about 5%, except beside narrow peaks and in dips. Those at the Fermi level are averaged over about 0.1 eV, so beside a steep edge they take in its tail.", "The rest of the states lies in shells that aren't named, such as most elements' outer s, or in no orbital, as between the atoms. Most metals' empty p shells aren't projected on, so their neighbours' counts and shares take in part of that weight."], "values": {"filled_shells": {"Cu 3d": {"electrons_per_atom": 9.7, "centre_eV": -3.29, "lower_mark_eV": -5.0, "upper_mark_eV": -2.0}, "Pd 4d": {"electrons_per_atom": 9.4, "centre_eV": -3.97, "lower_mark_eV": -6.1, "upper_mark_eV": -1.8}, "Si 3p": {"electrons_per_atom": 3.2, "centre_eV": -4.44, "lower_mark_eV": -7.2, "upper_mark_eV": -0.6}}, "states_at_the_fermi_level_per_eV_per_atom": 0.37, "mean_states_per_eV_per_atom_in_ranges_from_the_fermi_level": {"−1.5 to 0 eV": 0.38, "−0.3 to 0 eV": 0.4, "0 to 0.3 eV": 0.35, "0 to 1.5 eV": 0.25}, "shares_at_the_fermi_level_percent": {"Si 3p": 36, "Cu 3d": 19, "Pd 4d": 17, "the rest": 28}, "states_at_the_fermi_level_per_eV_per_atom_of_its_element": {"Cu 3d": 0.14, "Pd 4d": 0.25, "Si 3p": 0.53}}, "structure": {"cell": {"a": 3.71, "c": 7.26}, "sites": [["Cu", "2a", 0, 0, 0], ["Cu", "2c", 0, 0.5, 0.25], ["Pd", "2b", 0, 0, 0.5], ["Si", "2d", 0, 0.5, 0.75]], "relaxed_in": "r²SCAN", "starting_structure": "a calculated one from the Alexandria database"}, "ground_state": {"method": "r²SCAN", "program": "our DFT code", "energy_above_hull_meV_per_atom": 100, "magnetic_order": "none"}, "notes_on_the_results": {"notes": ["Within 1.5 eV of the Fermi level the density of states, per eV and atom and averaged over about 0.1 eV, is highest (0.53) at the lower end of that range. Within 1.5 eV of the Fermi level it is lowest (0.19) at +1.20 eV."]}, "run_times": {"this_property": ["Our DFT code, r²SCAN single point with density of states (4 atoms, 11×11×11 k-mesh, 20×20×20 k-mesh for the density of states): 63 s on 4 vCPUs (Intel Xeon)."]}}